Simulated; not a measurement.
{"reaction": "[Zn(H₂O)₆]²⁺ + F⁻ ⇌ [ZnF(H₂O)₅]⁺ + H₂O", "what": "Binding of F⁻, to give Zn(II) with 1 × fluoride, at a net charge of +1", "ligand": {"name": "fluoride", "as_a_neutral_molecule": "HF", "SMILES_without_its_movable_protons,_and_with_its_donors_numbered": "[F-:1]"}, "about": "An equilibrium in water at 25 °C and infinite dilution, of the sort that decides what wet etches, cleans and polishes dissolve and keep in solution. A complex here has one central atom, and is given in its lowest form found, with whatever number of bound waters that has. Ions and ligands are crossed to fill series, so many of these species would really precipitate, polymerise or react further, or form too slowly to be seen, and none of that is considered.", "series": ["Binding of F⁻, to give M(II) with 1 × fluoride, at a net charge of +1", "Binding of L, with a charge of −1, to give Zn(II) with 1 × L, at a net charge of +1", "Binding of F⁻, to give Zn(II) with n × fluoride, at a net charge of +2 − n"], "method": {"solvent": "There are two models of the water, both inside a continuum. The fuller one gives each solute 12 explicit outer waters, beyond any that are bound to its centre. The other has no outer waters. The continuum has no hydrogen bonds, and hydrates small or highly charged ions too weakly, so without outer waters a reaction that neutralises charge is often too favourable by many powers of ten.", "structures": "The learned potential OrbMol-v2, with a cheap continuum and corrections from DFT, searched the number of bound waters, the donors, the protons' places, the shape and the conformation. The lowest forms were then relaxed in B3LYP-D4 by PySCF, in C-PCM water with SMD's radii, with def2-SVP on H to F, def2-TZVP on heavier atoms (less the main groups' f functions), and diffuse functions on N, chalcogens and halogens. They were ranked by their free energy in ωB97M-V, the main method, less 8 kJ/mol for each bound water, which is our estimate of its gain from outer waters. The lowest was given outer waters, as were any close second and any likely form with one or two more bound waters, which may last only among outer ones. The lowest of those was then taken, by that method and the potential's vibrations, or by DFT's own where those were in doubt. It's used in every method. The model with no outer waters uses the form from which that cluster was begun, which needn't be its own lowest. Except under its clusters, a species is described below as it is with no outer waters.", "outer_waters": "The learned potential searched about 250 arrangements of the outer waters on that form, and B3LYP-D4 relaxed the whole of the likeliest cluster in which the solute keeps its protons and ligands. Its vibrations are from one-sided differences of DFT's forces, less the potential's estimate of their anharmonic error. A solute X has the chemical potential of X(H₂O)₁₂, less that of (H₂O)₁₂ at a twelfth of the liquid's concentration. One minimum so stands for the liquid's many arrangements. Bound waters may come off as it relaxes, which leaves more than 12 outer ones, and those further ones are subtracted at water's own chemical potential. The solute's conformation isn't searched again among the waters, so it may keep an inner hydrogen bond that they would really open. A free ligand, or an ion with only water's ligands, usually has the mean of two or three independent searches. Any CCSD(T) value with outer waters is ωB97M-V's, plus what CCSD(T) changes in the reaction without them, in which each proton is for this counted as H₃O⁺ less H₂O. There is none if a species has another form among the waters.", "free_energies": "All methods share the terms for nuclear motion: a rigid rotor with B3LYP-D4's unscaled harmonic vibrations, from differences of its forces, with Grimme's free-rotor entropy for modes under about 100 cm⁻¹. Small imaginary wavenumbers, which waters' nearly free turns often give, count as real. The terms include the spin's multiplicity and the symmetry number, which for a complex and its clusters is that of its donors on the nearest ideal polyhedron, halved if it's chiral and its ligand isn't. A linear complex has the whole molecule's, if that is larger. Other forms, conformers and orbital degeneracy aren't counted. Solutes are at 1 mol/L, and water is the pure liquid.", "energies": "Final energies are single points by PySCF, in the def2-TZVPD basis with density fitting, in SMD's continuum of water at 25 °C, with SMD18's radii for Br and I and at least 2 Å for each metal. Elements past Kr have def2's scalar-relativistic core potentials, and there is no other relativity, no spin–orbit coupling and no counterpoise correction. The second continuum is C-PCM, with 1.2 times the van der Waals radii (1.32 Å for H, and at least 2.4 Å for metals) and no surface tensions. The values in a vacuum are on the same structures. There most ions with two or more negative charges don't bind their last electrons, which only the basis holds in. CCSD(T) is a composite estimate of its basis limit in a vacuum, with ωB97M-V's solvation energy added: Hartree–Fock in quadruple zeta, MP2's correlation extrapolated from triple and quadruple zeta (both by PySCF), and Psi4's DLPNO-CCSD(T) less its local MP2 in triple zeta, with its normal cut-offs, but for a tight one on pairs and looser ones on triples. The bases are jun-cc-pV(n+d)Z for H, B to F and Al to Cl, cc-pwCVnZ for the d block, and aug-cc-pwCVnZ less its highest diffuse shell for the heavier p block, with core potentials from Cu on. The d block's outer cores and the heavier p block's d shells are correlated, and other cores are frozen. On 14 small reactions of ours, the local approximation was 0.014 eV (0.6% of their mean size) from canonical CCSD(T) on average, and at most 0.04 eV (3%), and bound every complex a little too weakly.", "water": "With outer waters, a water molecule's chemical potential is the step from (H₂O)₁₂ to (H₂O)₁₃, by the means of about 16 searches of each. Without them, it's that of one molecule in the continuum, at 55.34 mol/L.", "properties": "Charges, spins and Wiberg's bond orders are of ωB97M-V's orbitals in SMD, in intrinsic atomic orbitals that are built on the free atoms' Hartree–Fock orbitals. The frontier levels are that calculation's too, where the lowest empty one is often a diffuse state, and the dipole is about the centre of mass.", "tests": "Of 464 species that were searched again with twice the starts, 13 came out over 14 kJ/mol lower with outer waters, which is 2.5 powers of ten in a constant, and 13 as much higher. The largest fall was 25 kJ/mol. Of 925 searches of outer waters on ions that had several, 1 ended over 25 kJ/mol above their middle one, or the lower of two. Such a stray is left out, but wouldn't be noticed in a complex with a ligand, which nearly always has only one. In 189 reactions with no outer waters, ωB97M-V/def2-QZVPPD was 2.9 kJ/mol from the main method on average (4.2% of their free energies' mean size). In 189 reactions with no outer waters, ωB97M-V by Psi4 was 0.9 kJ/mol from the main method on average (1.3% of their free energies' mean size).", "runs": "The runs below include those on rival forms, whose warnings needn't apply to the forms that are used."}, "results": [{"model": "with 12 outer waters", "equation": "[Zn(H₂O)₆]²⁺ + F⁻ ⇌ [ZnF(H₂O)₅]⁺ + H₂O", "known_error": "Against 553 binding constants that were measured, or follow from measured constants, ωB97M-V's values with 12 outer waters were 2.5 powers of ten off on average (50% of their mean size), with a mean error of +1.8. The other methods' average misses were: PBE0-D3(BJ) 3.3, r²SCAN-D4 2.9, CCSD(T) 2.5 (on 131). Between like-charged cases that differ only in the ion or the ligand, the 2741 changes were off by 67% of their measured mean size, and 92% of the 1754 of a power of ten or more had the right sign. Within one oxidation state, the 2708 changes were off by 67% of their measured mean size, and 92% of the 1736 of a power of ten or more had the right sign. The check of ωB97M-V, whose marks were 2 powers of ten, 50% and 85%, was missed. For the 270 with a ligand that we class, like this one, as binding by one donor, the mean error was +0.3, with a standard deviation of 1.9. For the 137 with this case's charges, the mean error was +1.3, with a standard deviation of 2.0. For the 45 with this ion, the mean error was +2.7, with a standard deviation of 2.1. For the 44 with this ligand, the mean error was +0.1, with a standard deviation of 1.5.", "scatter": "Independent searches of one solute's outer waters scatter by about 6 kJ/mol, which here is a standard deviation of about 1.3 in the value.", "log₁₀ K of binding": {"ωB97M-V": 2.6, "PBE0-D3(BJ)": 2.1, "r²SCAN-D4": 2.5, "CCSD(T)": 4.2}, "agreement": "The 4 methods agree in sign, and span 2.1, or 81% of ωB97M-V's value. They share the structures and the model of the water, whose errors aren't in that spread."}, {"model": "with no outer waters", "equation": "[Zn(H₂O)₆]²⁺ + F⁻ ⇌ [ZnF(H₂O)₅]⁺ + H₂O", "known_error": "Against 553 binding constants that were measured, or follow from measured constants, ωB97M-V's values with no outer waters were 9.3 powers of ten off on average (185% of their mean size), with a mean error of +9.3. The other methods' average misses were: PBE0-D3(BJ) 10.0, r²SCAN-D4 10.1, LC-ωPBE-D3(BJ) 10.4, CCSD(T) 9.1 (on 188). Between like-charged cases that differ only in the ion or the ligand, the 2741 changes were off by 121% of their measured mean size, and 93% of the 1754 of a power of ten or more had the right sign. Within one oxidation state, the 2708 changes were off by 120% of their measured mean size, and 93% of the 1736 of a power of ten or more had the right sign. The check of ωB97M-V, whose marks were 2 powers of ten, 50% and 85%, was missed. For the 270 with a ligand that we class, like this one, as binding by one donor, the mean error was +6.9, with a standard deviation of 5.1. For the 137 with this case's charges, the mean error was +7.7, with a standard deviation of 4.2. For the 45 with this ion, the mean error was +8.0, with a standard deviation of 5.3. For the 44 with this ligand, the mean error was +14.4, with a standard deviation of 3.7.", "log₁₀ K of binding": {"ωB97M-V": 13.2, "PBE0-D3(BJ)": 13.0, "r²SCAN-D4": 14.2, "LC-ωPBE-D3(BJ)": 12.4, "CCSD(T)": 14.8}, "agreement": "The 5 methods agree in sign, and span 2.4, or 18% of ωB97M-V's value. They share the structures and the model of the water, whose errors aren't in that spread.", "in_another_continuum": {"ωB97M-V in C-PCM": 14.9}}], "free_energy's_parts_kJ_per_mol": {"ωB97M-V energy in a vacuum": -924.9, "ωB97M-V SMD solvation": 855.4, "B3LYP-D4 nuclear motion, with spin and symmetry": -5.7, "total with no outer waters": -75.2, "ωB97M-V change to the model with outer waters": 60.3, "total with 12 outer waters": -14.9}, "species": [{"species": "[Zn(H₂O)₆]²⁺", "spin": "singlet", "coordination_number": 6, "shape": "octahedral", "bonds_to_the_centre": [{"donor": "H₂O", "B3LYP-D4_lengths_Å": [2.12, 2.12, 2.121, 2.125, 2.128, 2.128], "ωB97M-V_bond_orders": [0.11, 0.11, 0.11, 0.11, 0.11, 0.11]}], "ωB97M-V_charges_e": {"Zn": 1.58, "H₂O, on average": 0.07}, "most_positive_proton": {"on": "O", "ωB97M-V_charge_e": 0.436, "B3LYP-D4_bond_length_Å": 0.971}, "ωB97M-V_levels_eV": {"highest filled": -12.048, "lowest empty": 0.319}, "ωB97M-V_dipole_D": 6.14, "ωB97M-V_SMD_solvation_energy_kJ_per_mol": -912.2, "CCSD_T1_diagnostic": 0.0096, "B3LYP-D4_zero_point_energy_kJ_per_mol": 382.4, "B3LYP-D4_symmetric_stretch_of_the_bonds_to_the_centre_cm⁻¹": 347, "symmetry_number": 24, "searched": {"relaxations by the learned potential": 264, "constitutions ranked by DFT": 9, "forms that DFT began to relax": 6}, "other_forms": [{"form": "[Zn(H₂O)₅]²⁺", "spin": "singlet", "shape": "trigonal bipyramidal", "donors": {"H₂O": 5}, "free_energy_above_it_with_no_outer_waters_kJ_per_mol": {"ωB97M-V": 15.4, "PBE0-D3(BJ)": 12.4, "r²SCAN-D4": 18.5, "LC-ωPBE-D3(BJ)": 10.0}}], "its_clusters_with_outer_waters": [{"hydrogen_bonds_given_to_the_outer_waters": 12, "hydrogen_bonds_taken_from_them": 5, "ωB97M-V_charge_on_them_e": 0.56, "B3LYP-D4_bonds_to_the_centre_Å": {"H₂O": [2.102, 2.126, 2.15, 2.161, 2.169, 2.171]}, "ωB97M-V_chemical_potential_less_that_with_no_outer_waters_kJ_per_mol": -14.2}, {"hydrogen_bonds_given_to_the_outer_waters": 12, "hydrogen_bonds_taken_from_them": 5, "ωB97M-V_charge_on_them_e": 0.54, "B3LYP-D4_bonds_to_the_centre_Å": {"H₂O": [2.125, 2.137, 2.139, 2.141, 2.162, 2.184]}, "ωB97M-V_chemical_potential_less_that_with_no_outer_waters_kJ_per_mol": -15.3}, {"hydrogen_bonds_given_to_the_outer_waters": 11, "hydrogen_bonds_taken_from_them": 4, "ωB97M-V_charge_on_them_e": 0.56, "B3LYP-D4_bonds_to_the_centre_Å": {"H₂O": [2.119, 2.123, 2.126, 2.138, 2.162, 2.198]}, "ωB97M-V_chemical_potential_less_that_with_no_outer_waters_kJ_per_mol": -17.9}]}, {"species": "F⁻", "spin": "singlet", "ωB97M-V_most_negative_donor's_charge_e": -1.0, "ωB97M-V_levels_eV": {"highest filled": -10.196, "lowest empty": 3.901}, "ωB97M-V_dipole_D": 0.0, "ωB97M-V_SMD_solvation_energy_kJ_per_mol": -358.7, "CCSD_T1_diagnostic": 0.0207, "B3LYP-D4_zero_point_energy_kJ_per_mol": 0.0, "symmetry_number": 1, "its_clusters_with_outer_waters": [{"hydrogen_bonds_given_to_the_outer_waters": 0, "hydrogen_bonds_taken_from_them": 5, "ωB97M-V_charge_on_them_e": -0.36, "ωB97M-V_chemical_potential_less_that_with_no_outer_waters_kJ_per_mol": -73.5}, {"hydrogen_bonds_given_to_the_outer_waters": 0, "hydrogen_bonds_taken_from_them": 4, "ωB97M-V_charge_on_them_e": -0.35, "ωB97M-V_chemical_potential_less_that_with_no_outer_waters_kJ_per_mol": -68.4}, {"hydrogen_bonds_given_to_the_outer_waters": 0, "hydrogen_bonds_taken_from_them": 4, "ωB97M-V_charge_on_them_e": -0.33, "ωB97M-V_chemical_potential_less_that_with_no_outer_waters_kJ_per_mol": -70.5}]}, {"species": "[ZnF(H₂O)₅]⁺", "spin": "singlet", "coordination_number": 6, "shape": "octahedral", "opposite_each_other": ["F and H₂O", "H₂O and H₂O", "H₂O and H₂O"], "bonds_to_the_centre": [{"donor": "F", "B3LYP-D4_lengths_Å": [1.933], "ωB97M-V_bond_orders": [0.17]}, {"donor": "H₂O", "B3LYP-D4_lengths_Å": [2.156, 2.16, 2.164, 2.166, 2.179], "ωB97M-V_bond_orders": [0.1, 0.1, 0.1, 0.1, 0.1]}], "ωB97M-V_charges_e": {"Zn": 1.58, "F": -0.88, "H₂O, on average": 0.06}, "most_positive_proton": {"on": "O", "ωB97M-V_charge_e": 0.432, "B3LYP-D4_bond_length_Å": 0.971}, "ωB97M-V_levels_eV": {"highest filled": -11.36, "lowest empty": 0.461}, "ωB97M-V_dipole_D": 11.5, "ωB97M-V_SMD_solvation_energy_kJ_per_mol": -384.6, "CCSD_T1_diagnostic": 0.0109, "B3LYP-D4_zero_point_energy_kJ_per_mol": 321.1, "symmetry_number": 4, "searched": {"relaxations by the learned potential": 264, "constitutions ranked by DFT": 11, "forms that DFT began to relax": 9}, "other_forms": [{"form": "[ZnF(H₂O)₄]⁺", "spin": "singlet", "shape": "trigonal bipyramidal", "donors": {"F": 1, "H₂O": 4}, "free_energy_above_it_with_no_outer_waters_kJ_per_mol": {"ωB97M-V": 4.3, "PBE0-D3(BJ)": 0.7, "r²SCAN-D4": 7.3, "LC-ωPBE-D3(BJ)": -1.5}}, {"form": "[ZnF(H₂O)₃]⁺", "spin": "singlet", "shape": "tetrahedral", "donors": {"F": 1, "H₂O": 3}, "free_energy_above_it_with_no_outer_waters_kJ_per_mol": {"ωB97M-V": 14.9, "PBE0-D3(BJ)": 8.1, "r²SCAN-D4": 22.2, "LC-ωPBE-D3(BJ)": 3.4}}], "B3LYP-D4_harmonic_wavenumbers_cm⁻¹": "54i 54 74 84 85 95 103 111 117 125 134 135 141 152 209 217 278 283 323 391 394 397 415 420 439 516 520 529 537 568 1574 1576 1577 1580 1586 3750 3751 3752 3753 3755 3826 3827 3827 3829 3830", "B3LYP-D4_atoms_Å": "Zn 0.000 0.000 0.000; F -0.242 1.809 -0.637; O -1.363 -0.848 -1.445; O 1.741 -0.360 -1.259; O 0.346 -2.031 0.636; O -1.661 0.038 1.388; O 1.269 0.654 1.629; H 0.006 -2.221 1.526; H -1.149 -1.758 -1.707; H 1.606 -1.035 -1.945; H 2.055 0.104 1.780; H -2.316 -0.666 1.252; H 1.997 0.442 -1.743; H -1.409 -0.346 -2.275; H 1.282 -2.287 0.660; H -1.403 -0.028 2.321; H 1.611 1.552 1.484", "its_clusters_with_outer_waters": [{"hydrogen_bonds_given_to_the_outer_waters": 10, "hydrogen_bonds_taken_from_them": 6, "ωB97M-V_charge_on_them_e": 0.31, "B3LYP-D4_bonds_to_the_centre_Å": {"F": [2.073], "H₂O": [2.088, 2.133, 2.139, 2.169, 2.226]}, "ωB97M-V_chemical_potential_less_that_with_no_outer_waters_kJ_per_mol": -35.3}], "the_first_cluster's_B3LYP-D4_atoms_Å": "Zn 0.000 0.000 0.000; F 0.051 1.914 -0.793; O -1.559 -0.623 -1.373; O 1.408 -0.689 -1.581; O -0.058 -2.026 0.664; O -1.234 0.759 1.503; O 1.646 0.413 1.302; H -0.877 -2.286 1.152; H -1.249 -1.479 -1.750; H 1.030 -1.531 -1.924; H 2.465 -0.025 0.982; H -2.141 1.061 1.257; H 1.326 -0.037 -2.322; H -1.726 -0.034 -2.154; H 0.725 -2.340 1.186; H -1.327 0.218 2.327; H 1.821 1.384 1.281; O -3.683 1.666 0.658; H -4.133 2.308 1.227; H -3.309 2.183 -0.099; O 2.237 -2.812 1.869; H 2.835 -2.343 1.242; H 2.422 -3.754 1.741; O 3.527 -1.171 0.062; H 4.432 -0.998 -0.233; H 2.936 -1.031 -0.715; O -2.460 -2.559 1.855; H -3.068 -2.054 1.248; H -2.833 -3.449 1.947; O -2.013 1.056 -3.460; H -2.789 0.860 -4.007; H -2.270 1.813 -2.880; O -1.565 -0.788 3.722; H -0.716 -1.095 4.075; H -1.910 -1.543 3.189; O -2.322 2.832 -1.406; H -2.315 3.796 -1.505; H -1.402 2.576 -1.131; O 0.856 1.405 -3.271; H -0.018 1.205 -3.659; H 0.611 1.772 -2.389; O -0.159 -2.909 -1.967; H -0.241 -3.810 -2.359; H -0.108 -3.007 -0.995; O -0.404 -5.370 -3.174; H -1.177 -5.873 -2.870; H 0.347 -5.964 -3.019; O -3.859 -1.083 0.081; H -3.084 -0.974 -0.519; H -4.002 -0.168 0.401; O 1.649 3.134 0.917; H 1.047 2.830 0.193; H 2.421 3.510 0.468"}], "run_times": ["a search by a learned potential (OrbMol-v2, with a cheap continuum), with single points by B3LYP-D4 in C-PCM water in PySCF, 3 runs (3 to 22 atoms): 18 to 226 s each on 8 vCPUs (AMD EPYC).", "relaxation of the likeliest forms by B3LYP-D4 in C-PCM water, in PySCF, 3 runs (14 to 19 atoms): 139 to 468 s each on 8 vCPUs (AMD EPYC).", "a search by a learned potential (OrbMol-v2, with a cheap continuum), with single points and forces by B3LYP-D4 in C-PCM water in PySCF, 2 runs (17 to 19 atoms): 164 to 191 s each on 8 vCPUs (AMD EPYC).", "relaxation of the likeliest forms by B3LYP-D4 in C-PCM water, in PySCF (3 atoms): 17 s on 4 vCPUs (AMD EPYC).", "vibrations by B3LYP-D4 in C-PCM water, in PySCF, 3 runs (3 to 14 atoms): 5 to 374 s each on 4 vCPUs (AMD EPYC).", "def2-TZVPD single points in PySCF, in four functionals in SMD water, and in ωB97M-V also in C-PCM and a vacuum, 10 runs (1 to 19 atoms): 8 to 327 s each on 4 vCPUs (AMD EPYC).", "vibrations by B3LYP-D4 in C-PCM water, in PySCF, 3 runs (16 to 19 atoms): 155 to 260 s each on 16 vCPUs (AMD EPYC).", "a search of outer waters by a learned potential (OrbMol-v2, with a cheap continuum), 7 runs (37 to 55 atoms): 409 to 1,092 s each on 32 vCPUs (AMD EPYC).", "relaxation with outer waters by B3LYP-D4 in C-PCM water, in PySCF, 7 runs (37 to 55 atoms): 219 to 756 s each on 16 vCPUs (AMD EPYC).", "vibrations with outer waters by B3LYP-D4 in C-PCM water, in PySCF, 11 runs (37 to 55 atoms): 590 to 2,832 s each on 32 vCPUs (AMD EPYC, Intel Xeon).", "def2-TZVPD single points in PySCF, in three functionals in SMD water, 4 runs (53 to 55 atoms): 912 to 1,275 s each on 16 vCPUs (AMD EPYC, Intel Xeon).", "single point by B3LYP-D4 in C-PCM water, in PySCF (1 atoms): 10 s on 4 vCPUs (AMD EPYC).", "def2-TZVPD single points in PySCF, in three functionals in SMD water, 3 runs (37 atoms): 510 to 528 s each on 8 vCPUs (AMD EPYC)."]}